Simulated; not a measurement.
{"formula": "CoGaCrO4", "space_group": "P4_122", "property": "dielectric response", "method": {"name": "r²SCAN+U (U = 2.3 eV on Co and 1 eV on Cr) finite displacements for the vibrations and the Born charges, by forces and Berry phases, and HSE06 perturbation theory for the electronic permittivity, at 0 K, in its magnetic order", "program": "dft", "known_error": "In our tests of this method on magnetic insulators in which HSE06 gave a value, most of them with a U, the electronic permittivity was typically 5% from the measured one (12 crystals, whose mean errors reached 10%), and the static one typically 7% (15, many measured at room temperature, whose mean errors reached 21%)."}, "notes": ["Perturbation theory here doesn't take r²SCAN with spin, so the electronic permittivity is HSE06's, on the same structure.", "The indices and the reflectance, at normal incidence, hold well below the gap and above the vibrations, and the polarisability is by Clausius and Mossotti's relation. A single permittivity is a mean over directions, and the single index and the reflectance follow from the mean electronic permittivity. The principal indices are listed lowest first, and the birefringence is their spread.", "Tensors have x along a and y in the plane of a and b, and a Born tensor is that of the atom at its site's listed position, with a row for each direction of the field. An element's sites are numbered in the structure's order.", "The listed frequencies are harmonic, at Γ and transverse, with each degenerate set given once. Stability away from Γ wasn't calculated.", "The static permittivity is for a cell that keeps its shape, so it leaves out any part from a piezoelectric strain.", "The remaining notes are on the crystal's structure and ground state.", "In our tests on oxides, the gap in r²SCAN with a U missed measured ones by 0.5 eV on average, and was about as often too wide as too narrow.", "r²SCAN+U can choose the wrong magnetic order, or give one to a crystal that really has none."], "values": {"static_permittivity": 10.1, "electronic_permittivity": 4.23, "ionic_permittivity": 5.89, "refractive_index": 2.06, "principal_refractive_indices": [2.055, 2.055, 2.061], "birefringence": 0.006, "reflectance_below_the_gap": 0.12, "electronic_polarisability_Å3_per_formula_unit": 9.05, "static_permittivity_tensor": [[10.1, 0, 0], [0, 10.1, 0], [0, 0, 10.2]], "electronic_permittivity_tensor": [[4.22, 0, 0], [0, 4.22, 0], [0, 0, 4.25]], "born_charges_e": [{"site": "Co", "mean": 2.32, "tensor": [[2.32, 0.01, 0.08], [0.01, 2.32, -0.08], [-0.03, 0.03, 2.32]]}, {"site": "Ga", "mean": 3.21, "tensor": [[3.7, 0, -0.49], [0, 2.76, 0], [-0.45, 0, 3.18]]}, {"site": "Cr", "mean": 3.0, "tensor": [[3.27, 0, 0.58], [0, 2.67, 0], [0.63, 0, 3.06]]}, {"site": "O1", "mean": -2.16, "tensor": [[-2.42, -0.17, -0.22], [-0.2, -2.08, 0.01], [-0.18, 0.06, -2.0]]}, {"site": "O2", "mean": -2.1, "tensor": [[-1.96, 0.21, 0.02], [0.19, -2.06, -0.08], [-0.03, -0.12, -2.28]]}], "infrared_active_frequencies_cm-1": [136, 157, 182, 189, 195, 196, 201, 221, 249, 259, 330, 337, 350, 357, 371, 400, 407, 433, 447, 447, 467, 469, 481, 497, 541, 555, 572, 578, 595, 638, 668], "permittivity_that_each_adds": [0.04, 0.01, 0.0, 0.09, 0.08, 0.0, 0.13, 0.16, 0.0, 0.24, 0.83, 0.03, 0.0, 0.06, 0.02, 0.23, 0.59, 0.14, 1.56, 0.18, 0.54, 0.02, 0.21, 0.01, 0.01, 0.08, 0.42, 0.21, 0.0, 0.01, 0.0], "other_optical_frequencies_cm-1": [131, 134, 137, 170, 189, 196, 239, 249, 285, 287, 298, 371, 374, 405, 417, 430, 434, 460, 489, 495, 514, 517, 552, 557, 561, 568, 572, 595, 668, 693], "highest_polar_longitudinal_frequency_cm-1": 699}, "structure": {"cell": {"a": 5.915, "c": 8.361}, "sites": [["Co", "4c", 0.2515, 0.2515, 0.375], ["Ga", "4a", 0, 0.2482, 0], ["Cr", "4b", 0.5, 0.2484, 0], ["O", "8d", 0.0223, 0.2488, 0.7625], ["O", "8d", 0.249, 0.4741, 0.9883]], "relaxed_in": "r²SCAN+U (U = 2.3 eV on Co and 1 eV on Cr)", "starting_structure": "a calculated one from the Open Quantum Materials Database"}, "ground_state": {"method": "r²SCAN+U", "program": "dft", "energy_above_hull_meV_per_atom": 2, "magnetic_order": "ferrimagnetic"}, "notes_on_the_results": {"notes": ["Of the 5.89 that the ions add to the mean permittivity, 1.56 comes from the vibration at 447 cm⁻¹ (kinetic energy 69% O and 30% Cr), 0.83 from that at 330 cm⁻¹ (53% Ga, 20% Cr and 20% O) and 0.59 from that at 407 cm⁻¹ (80% O and 13% Cr). The lowest vibration that adds 0.1 or more is at 201 cm⁻¹ (76% Co and 11% Cr), and adds 0.13. The polar vibrations' mean frequency, weighted by what each adds and taken over inverse squares, is 367 cm⁻¹. That leaves out those under 189 cm⁻¹, which together add only 0.05.", "The lowest optical vibration's kinetic energy is 45% Ga, 41% Co and 11% O, and the highest one's 100% O.", "For comparison, the crystal was relaxed again and calculated wholly in PBEsol, with a U of 3.32 eV on Co and 2.8 eV on Cr. Its volume there is 0.8% smaller. Its gap on the k-mesh is then 2.44 eV. That gives a mean electronic permittivity of 5.18 and a static one of 11.1, with the lowest vibration at 126 cm⁻¹. That relaxation, and any run in PBEsol with phonons or Berry phases, count in this record's times, but not in its values."]}, "run_times": {"this_property": ["r²SCAN+U finite-difference Γ-point phonons with their ground state (28 atoms, 36 k-points, spin-polarised): 5.8 min on 16 vCPUs (AMD EPYC).", "r²SCAN+U single point with Berry-phase polarisation (28 atoms, 48 k-points, spin-polarised): 40 s on 4 vCPUs (AMD EPYC).", "r²SCAN+U single point with Berry-phase polarisation, 21 runs (28 atoms, 48 k-points, spin-polarised): 23 to 37 s each on 16 vCPUs (AMD EPYC), summing to 10 min.", "HSE06 single point (28 atoms, 8 k-points, spin-polarised): 2.2 min on 16 vCPUs (AMD EPYC).", "HSE06 DFPT permittivity and Born charges with their ground state (28 atoms, 8 k-points, further k-points of its own for the field's response, spin-polarised): 5.8 min on 16 vCPUs (AMD EPYC).", "PBEsol+U single point, 3 runs (28 atoms, spin-polarised): from 18 s (36 k-points) to 60 s (150 k-points) on 4 vCPUs (AMD EPYC), summing to 1.8 min.", "PBEsol+U search for the lowest filling of the orbitals (28 atoms, 8 k-points, spin-polarised, light settings): 40 s on 4 vCPUs (AMD EPYC).", "PBEsol+U relaxation (28 atoms, 36 k-points, spin-polarised, 5 steps): 18 s on 16 vCPUs (AMD EPYC).", "PBEsol+U single point with band energies, 3 runs (28 atoms, 150 k-points, spin-polarised): from 31 s (bands at 47 k-points) to 38 s (bands at 66 k-points) on 16 vCPUs (AMD EPYC), summing to 1.7 min.", "PBEsol+U DFPT Γ-point phonons, permittivity and Born charges with their ground state (28 atoms, 64 k-points, further k-points of its own for the field's response, spin-polarised): 5.5 min on 16 vCPUs (AMD EPYC).", "Together these used 8.7 vCPU-hours."]}}